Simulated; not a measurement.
{"formula": "Ba4Cr2WMoO12", "space_group": "R-3m", "property": "band gap and magnetic moments under pressure", "method": {"name": "r²SCAN+U (U = 1 eV on Cr, 3 eV on W and 2.7 eV on Mo), from cells of slightly less and more volume with the shape and atoms relaxed, at 0 K", "program": "dft", "known_error": "In our tests of r²SCAN on nine mostly stiff crystals without moments, the gap's dE/d ln V was on average 1.0 eV from the measured one and its dE/dP 7 meV per GPa, though a soft crystal's error per GPa can be many times that, and those tests say nothing of a magnet's slopes."}, "notes": ["The slopes leave out spin–orbit coupling, which can change them.", "The remaining notes are on the crystal's structure and ground state.", "The gap in r²SCAN+U may be too narrow, but a U on Mo or W can also open a gap in a crystal that is really a metal.", "r²SCAN+U can choose the wrong magnetic order, or give one to a crystal that really has none."], "caution": "Some of these results are doubtful; see the notes after them.", "structure": {"cell": {"a": 5.67, "c": 28.014}, "sites": [["Ba", "6c", 0, 0, 0.1271], ["Ba", "6c", 0, 0, 0.3769], ["Cr", "6c", 0, 0, 0.249], ["W", "3a", 0, 0, 0], ["Mo", "3b", 0, 0, 0.5], ["O", "18h", 0.1612, 0.8388, 0.9604], ["O", "18h", 0.1658, 0.8342, 0.2103]], "relaxed_in": "r²SCAN+U (U = 1 eV on Cr, 3 eV on W and 2.7 eV on Mo)", "starting_structure": "a calculated one from the Materials Project"}, "values": {"gap_slope_with_pressure_meV_per_GPa": -12.1, "gap_slope_with_log_volume_eV": 1.96, "least_direct_gap_slope_with_log_volume_eV": null, "log_moment_slope_with_log_volume": 0.33, "hydrostatic_bulk_modulus_GPa": 162}, "ground_state": {"method": "r²SCAN+U", "program": "dft", "energy_above_hull_meV_per_atom": 23, "band_gap_eV": 0.63, "band_gap_with_spin_orbit_eV": 0.62, "magnetic_order": "antiferromagnetic"}, "notes_on_the_results": {"notes": ["With 2% less and more volume (steps of 0.02 in ln V), and the shape and atoms relaxed, in the same magnetic order, the pressure changes by +3.41 and −3.09 GPa, which is a bulk modulus of 162 GPa. Each 1% of volume changes a by 0.34% and c by 0.33%.", "The r²SCAN+U gap changes by −41 meV when squeezed and by +37 meV when stretched, so dE/d ln V is 1.96 eV and dE/dP is −12.1 meV per GPa.", "The least direct gap is given no slope, since the cell folds the bands of a smaller one.", "The integral of the spin density's size, which is 0.39 μB per atom, changes by −0.66% when squeezed and by +0.64% when stretched, so d ln m/d ln V is 0.33.", "Its elastic constants didn't settle whether the structure is mechanically stable, and these results are for it with its symmetry kept."]}, "run_times": {"this_property": ["r²SCAN+U relaxation in a fixed cell, 5 runs (40 atoms, 100 k-points, spin-polarised): from 40 s (1 step) to 78 s (5 steps) on 16 vCPUs (AMD EPYC), summing to 4.8 min.", "r²SCAN+U single point with band energies, 3 runs (40 atoms, 100 k-points, bands at 16 k-points, spin-polarised): 38 to 41 s each on 16 vCPUs (AMD EPYC), summing to 2.0 min.", "Together these used 1.8 vCPU-hours."]}}